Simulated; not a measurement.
{"material": "amorphous Ti₀.₆Be₀.₄O₁.₁₆N₀.₂₉ on 4H-SiC", "family": "amorphous insulators on GaN and silicon carbide", "design": {"channel": "4H-SiC", "host": "Ti", "guest": "Be", "share": 0.4, "nitrogen": 0.2}, "what": "one cell of amorphous Ti₀.₆Be₀.₄O₁.₁₆N₀.₂₉", "formula": "Be19Ti29N14O56", "method": "Quenched from the melt with the learned potential PET-MAD, which also gave the vibrations, and relaxed with its cell in r²SCAN (our DFT code). The gap with vibrations is from one snapshot, so its difference from the gap at rest is noisy. A gap is at Γ. It passes over one filled level for every 20 anions, and up to as many empty ones that are spread over fewer than ten atoms. The optical permittivity is from r²SCAN in VASP.", "check_against_measurements": {"summary": "Barriers for holes were compared with 18 photoemission values from three groups, mostly of simple oxides on GaN. A change of insulator within one group's values was 0.63 eV off, against 1.03 eV for predicting no change, but among the metal oxides alone it was hardly better than predicting no change. Barriers for electrons failed the same check (1.6 eV off, no better than no change), and oxynitrides, the interface's own dipole and the other properties are unchecked.", "properties": {"barrier for holes": {"bar": "missed, with an error in a change of 0.63 eV, where 0.5 was allowed and predicting no change gives 1.03", "least_change_taken_as_resolved": "0.65 eV"}}, "failed": {"barrier for electrons": "an error in a change of 1.63 eV, against a bar of 0.50 and 1.60 for predicting no change"}}, "known_limit": "Against 12 measured cases on GaN and SiC, ten of this method's conduction edges were within about 0.8 eV, as often high as low. MgO's was about 3 eV too low, and that of an oxide of Al and Ti 1.5 eV too high. So a change in the barrier for electrons between insulators was no better than predicting none.", "caveats": ["By our own rule, a cell is partly crystallised if its cations' strongest Bragg peak is over half a perfect crystal's. Glassy ones have 0.15 to 0.4 of it, and some lie between.", "The hybrid's gaps of these glasses can miss those of real films by about 2 eV either way. Silica's is 9.9 eV against a measured 8.9 (Afanas'ev and Stesmans, 2000), and MgO's barriers on GaN are 2.3 eV for holes and 0.1 for electrons, against a measured 1.2 and 2.8 (Supardan and colleagues, 2019)."], "quench_ps": 14.7, "partly_crystallised": false, "density_g_cm3": 3.364, "optical_permittivity_zz": 5.099, "gap_ev": {"r2scan": 2.633, "hse06": 3.593, "dielectric_dependent_pbe0": 3.9, "dielectric_dependent_pbe0_with_vibrations": 3.625}, "cations": {"Be": {"anions_around": 3.526, "median_bond_angstrom": 1.61}, "Ti": {"anions_around": 5.517, "median_bond_angstrom": 1.946}}, "largest_force_left_ev_angstrom": 0.026, "structure_from_learned_potential": {"lattice_angstrom": [[10.928, 0.0, 0.0], [0.0, 10.928, 0.0], [0.0, 0.0, 10.928]], "sites_fractional": [["O", 0.3477, 0.7135, 0.3546], ["Be", 0.662, 0.3061, 0.6983], ["Ti", 0.5604, 0.0363, 0.7644], ["Be", 0.0353, 0.6026, 0.8681], ["Ti", 0.2267, 0.5984, 0.2929], ["O", 0.6444, 0.145, 0.674], ["O", 0.8197, 0.5692, 0.1363], ["O", 0.3662, 0.2504, 0.4716], ["O", 0.9472, 0.1696, 0.6501], ["Ti", 0.3451, 0.883, 0.4108], ["N", 0.5972, 0.3371, 0.5578], ["Ti", 0.59, 0.5438, 0.8063], ["O", 0.4226, 0.5435, 0.7139], ["N", 0.2203, 0.3574, 0.6675], ["Ti", 0.0472, 0.3552, 0.9861], ["Be", 0.5225, 0.808, 0.7076], ["O", 0.2646, 0.0967, 0.896], ["Be", 0.8592, 0.4203, 0.8052], ["N", 0.964, 0.3144, 0.1461], ["Ti", 0.5228, 0.0603, 0.2479], ["O", 0.6257, 0.8939, 0.661], ["N", 0.3512, 0.5696, 0.9423], ["N", 0.3638, 0.5194, 0.2204], ["O", 0.9754, 0.8066, 0.1412], ["O", 0.1611, 0.1531, 0.2636], ["N", 0.193, 0.1124, 0.6308], ["Ti", 0.5197, 0.1913, 0.5426], ["O", 0.2405, 0.6639, 0.7305], ["Ti", 0.2008, 0.26, 0.5324], ["N", 0.2595, 0.8188, 0.557], ["O", 0.9258, 0.4897, 0.5569], ["O", 0.5475, 0.1592, 0.9061], ["Ti", 0.1192, 0.8113, 0.058], ["O", 0.7377, 0.9487, 0.4617], ["O", 0.701, 0.581, 0.6991], ["O", 0.4193, 0.1393, 0.7031], ["O", 0.5901, 0.3726, 0.8105], ["O", 0.5793, 0.6622, 0.1713], ["Be", 0.0458, 0.879, 0.851], ["Ti", 0.8781, 0.2767, 0.5472], ["O", 0.4158, 0.5212, 0.4684], ["O", 0.2524, 0.9743, 0.1158], ["Ti", 0.0354, 0.0259, 0.6579], ["Ti", 0.3438, 0.6514, 0.5717], ["Ti", 0.0648, 0.4835, 0.4513], ["Ti", 0.303, 0.9608, 0.6522], ["Be", 0.1482, 0.7668, 0.6632], ["Be", 0.9445, 0.7953, 0.5265], ["Ti", 0.3615, 0.7145, 0.8645], ["O", 0.9169, 0.5565, 0.8023], ["O", 0.6749, 0.5513, 0.958], ["O", 0.6339, 0.6127, 0.4226], ["O", 0.7767, 0.7668, 0.2856], ["Be", 0.7162, 0.069, 0.3777], ["O", 0.0483, 0.2167, 0.9012], ["N", 0.5171, 0.9422, 0.111], ["Ti", 0.5028, 0.6297, 0.3123], ["Be", 0.859, 0.0161, 0.4907], ["O", 0.0353, 0.3016, 0.4708], ["O", 0.8266, 0.1475, 0.4456], ["O", 0.4968, 0.3715, 0.0438], ["O", 0.8041, 0.3429, 0.699], ["Be", 0.7671, 0.4621, 0.0213], ["Be", 0.5057, 0.3044, 0.9093], ["O", 0.5441, 0.827, 0.3531], ["Be", 0.1957, 0.0315, 0.9982], ["Ti", 0.2811, 0.4739, 0.7871], ["N", 0.2074, 0.3998, 0.3593], ["O", 0.8, 0.3837, 0.3827], ["O", 0.9315, 0.9675, 0.793], ["O", 0.8704, 0.3842, 0.9438], ["Ti", 0.3509, 0.4485, 0.0605], ["O", 0.1735, 0.6838, 0.1643], ["Ti", 0.3885, 0.3955, 0.3686], ["O", 0.7301, 0.3564, 0.1188], ["Ti", 0.9222, 0.7025, 0.254], ["Be", 0.8301, 0.2658, 0.0617], ["N", 0.5512, 0.4018, 0.2964], ["Ti", 0.1192, 0.3023, 0.2401], ["Ti", 0.6455, 0.4409, 0.4302], ["O", 0.1971, 0.3554, 0.0917], ["O", 0.1876, 0.9227, 0.3452], ["Ti", 0.2801, 0.2023, 0.7761], ["O", 0.1431, 0.8955, 0.74], ["Be", 0.375, 0.9115, 0.0716], ["Be", 0.0709, 0.8869, 0.4095], ["O", 0.5857, 0.1264, 0.4014], ["Be", 0.2333, 0.0276, 0.2522], ["N", 0.9854, 0.948, 0.519], ["Be", 0.6311, 0.817, 0.9265], ["O", 0.6413, 0.9538, 0.8918], ["O", 0.8068, 0.7431, 0.5481], ["O", 0.5427, 0.7291, 0.8421], ["O", 0.0618, 0.7377, 0.9113], ["Ti", 0.6562, 0.8115, 0.5064], ["O", 0.4131, 0.9887, 0.5276], ["O", 0.7079, 0.7824, 0.0386], ["Ti", 0.6386, 0.0762, 0.0216], ["O", 0.4902, 0.734, 0.5844], ["O", 0.697, 0.0036, 0.2406], ["O", 0.3507, 0.3363, 0.8708], ["N", 0.8045, 0.1257, 0.0116], ["Ti", 0.8729, 0.6151, 0.6494], ["O", 0.4174, 0.9, 0.7644], ["N", 0.0032, 0.5286, 0.2985], ["Be", 0.6925, 0.6412, 0.073], ["O", 0.313, 0.8126, 0.9853], ["O", 0.0024, 0.7631, 0.391], ["Be", 0.5876, 0.3343, 0.1567], ["O", 0.5616, 0.186, 0.1496], ["O", 0.1835, 0.598, 0.4801], ["O", 0.1168, 0.4842, 0.8916], ["Ti", 0.9446, 0.0752, 0.9252], ["O", 0.0105, 0.7194, 0.6374], ["Ti", 0.6481, 0.8396, 0.1957], ["Ti", 0.8678, 0.4327, 0.2342], ["O", 0.3707, 0.0308, 0.3046], ["N", 0.0643, 0.9671, 0.9821]]}, "structure_after_r2scan": {"lattice_angstrom": [[10.707, -0.195, 0.06], [-0.195, 10.982, -0.2], [0.06, -0.2, 11.14]], "sites_fractional": [["O", 0.3419, 0.7133, 0.3532], ["Be", 0.6625, 0.3169, 0.7], ["Ti", 0.5669, 0.0376, 0.7596], ["Be", 0.048, 0.6051, 0.8614], ["Ti", 0.2068, 0.6135, 0.2859], ["O", 0.6483, 0.1581, 0.6724], ["O", 0.8233, 0.5861, 0.1479], ["O", 0.3685, 0.2551, 0.483], ["O", 0.9232, 0.1364, 0.6754], ["Ti", 0.3472, 0.8835, 0.4083], ["N", 0.6109, 0.3446, 0.5559], ["Ti", 0.5883, 0.5484, 0.8114], ["O", 0.423, 0.5499, 0.7203], ["N", 0.2289, 0.3497, 0.678], ["Ti", 0.0438, 0.3541, 0.9778], ["Be", 0.5286, 0.8116, 0.711], ["O", 0.2707, 0.1005, 0.9067], ["Be", 0.8737, 0.4342, 0.8002], ["N", 0.9638, 0.3099, 0.1364], ["Ti", 0.5288, 0.0702, 0.2499], ["O", 0.6309, 0.9025, 0.6632], ["N", 0.3623, 0.5714, 0.9472], ["N", 0.3376, 0.5104, 0.2312], ["O", 0.9776, 0.8212, 0.1443], ["O", 0.1579, 0.1396, 0.2238], ["N", 0.1884, 0.1056, 0.6379], ["Ti", 0.5228, 0.1991, 0.5447], ["O", 0.238, 0.6644, 0.7293], ["Ti", 0.1956, 0.2543, 0.5435], ["N", 0.2613, 0.8138, 0.555], ["O", 0.9069, 0.5141, 0.5294], ["O", 0.5506, 0.1647, 0.9046], ["Ti", 0.1219, 0.8222, 0.0558], ["O", 0.7321, 0.9512, 0.4661], ["O", 0.7019, 0.5847, 0.7059], ["O", 0.4206, 0.1351, 0.7053], ["O", 0.5877, 0.3771, 0.8112], ["O", 0.575, 0.6582, 0.1741], ["Be", 0.0481, 0.8754, 0.8538], ["Ti", 0.871, 0.2477, 0.579], ["O", 0.4094, 0.522, 0.4721], ["O", 0.2541, 0.9633, 0.114], ["Ti", 0.0328, 0.0082, 0.6624], ["Ti", 0.3423, 0.6503, 0.576], ["Ti", 0.0571, 0.4709, 0.4463], ["Ti", 0.3066, 0.9596, 0.6513], ["Be", 0.1493, 0.7665, 0.6629], ["Be", 0.9458, 0.7918, 0.5197], ["Ti", 0.3645, 0.7085, 0.8617], ["O", 0.9366, 0.5612, 0.7823], ["O", 0.6772, 0.5512, 0.9616], ["O", 0.6311, 0.6116, 0.4163], ["O", 0.7761, 0.7837, 0.2866], ["Be", 0.7158, 0.0677, 0.3859], ["O", 0.0478, 0.2141, 0.8924], ["N", 0.521, 0.9462, 0.1122], ["Ti", 0.4955, 0.6243, 0.3115], ["Be", 0.8614, 0.0124, 0.4889], ["O", 0.0228, 0.3107, 0.5336], ["O", 0.8352, 0.1433, 0.4454], ["O", 0.4961, 0.3733, 0.0469], ["O", 0.8096, 0.3505, 0.7044], ["Be", 0.7567, 0.4452, 0.0013], ["Be", 0.5055, 0.3064, 0.9109], ["O", 0.5405, 0.8229, 0.3554], ["Be", 0.1999, 0.0385, 0.0084], ["Ti", 0.2832, 0.4647, 0.7933], ["N", 0.1853, 0.3476, 0.3776], ["O", 0.7976, 0.3905, 0.3523], ["O", 0.9302, 0.9472, 0.8004], ["O", 0.8789, 0.4028, 0.9345], ["Ti", 0.351, 0.453, 0.0636], ["O", 0.1759, 0.698, 0.1588], ["Ti", 0.3714, 0.3936, 0.3753], ["O", 0.7314, 0.3582, 0.1093], ["Ti", 0.9169, 0.7145, 0.2467], ["Be", 0.8277, 0.2507, 0.0848], ["N", 0.5366, 0.3995, 0.2977], ["Ti", 0.1231, 0.291, 0.2218], ["Ti", 0.6491, 0.4416, 0.4215], ["O", 0.1979, 0.354, 0.0794], ["O", 0.1889, 0.9238, 0.344], ["Ti", 0.2803, 0.196, 0.7836], ["O", 0.1472, 0.8943, 0.7418], ["Be", 0.3792, 0.9081, 0.0685], ["Be", 0.0709, 0.8845, 0.4058], ["O", 0.589, 0.1356, 0.404], ["Be", 0.2353, 0.0219, 0.248], ["N", 0.9867, 0.9444, 0.5151], ["Be", 0.6331, 0.8214, 0.9294], ["O", 0.6391, 0.956, 0.8905], ["O", 0.8024, 0.7473, 0.5446], ["O", 0.5476, 0.735, 0.8402], ["O", 0.0661, 0.7398, 0.9121], ["Ti", 0.6524, 0.8099, 0.5036], ["O", 0.4168, 0.9892, 0.5246], ["O", 0.7025, 0.7837, 0.0416], ["Ti", 0.6316, 0.079, 0.0161], ["O", 0.4949, 0.7339, 0.5889], ["O", 0.6949, 0.0057, 0.2521], ["O", 0.3516, 0.3357, 0.8746], ["N", 0.8044, 0.1211, 0.015], ["Ti", 0.8699, 0.6222, 0.6421], ["O", 0.4211, 0.9043, 0.7601], ["N", 0.0263, 0.5218, 0.2866], ["Be", 0.6945, 0.6423, 0.075], ["O", 0.3206, 0.814, 0.9766], ["O", 0.0072, 0.7565, 0.3866], ["Be", 0.5839, 0.3366, 0.1565], ["O", 0.5642, 0.189, 0.1475], ["O", 0.1791, 0.5823, 0.4761], ["O", 0.123, 0.4861, 0.8911], ["Ti", 0.9434, 0.0698, 0.9214], ["O", 0.0108, 0.728, 0.629], ["Ti", 0.6418, 0.843, 0.1976], ["Ti", 0.8764, 0.4438, 0.2205], ["O", 0.3735, 0.0319, 0.3038], ["N", 0.0661, 0.9721, 0.9814]]}, "run_times": ["r²SCAN and HSE06 on the channel's crystal in our DFT code (8 atoms): 8 s on 16 vCPUs (Intel Xeon).", "melt, quench and vibrations of the glass with PET-MAD, 6 runs (118 atoms): 3,501 to 4,304 s each on 4 vCPUs (AMD EPYC).", "r²SCAN relaxation of the glass in our DFT code, 6 runs (118 atoms): 172 to 465 s each on 16 vCPUs (AMD EPYC, Intel Xeon).", "levels of the glass in our DFT code, once with HSE06 and twice with dielectric-dependent PBE0, 6 runs (118 atoms): 264 to 665 s each on 16 vCPUs (AMD EPYC, Intel Xeon).", "melt and quench of the insulator on the channel with PET-MAD, 10 runs (289 atoms): 731 to 1,767 s each on 16 vCPUs (AMD EPYC, Intel Xeon).", "r²SCAN relaxation of the stack in our DFT code, 10 runs (385 atoms): 224 to 395 s each on 16 vCPUs (Intel Xeon)."]}